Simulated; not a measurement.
{"formula": "CuGaI2Br2", "space_group": "C2", "property": "refractive index and optical absorption", "method": {"name": "r²SCAN+rVV10 by independent particles, moved to HSE06's gap, without excitons, local fields, phonons or spin–orbit coupling", "program": "dft", "known_error": "In our tests on 54 crystals with direct gaps over 1.2 eV, it missed the refractive index measured below the gap by 3% on average, while Abbe numbers were about a quarter too high, and absorption near the edge was often only half the measured."}, "notes": ["If p, d or f levels of I form a band edge, spin–orbit coupling mixes them, which can brighten a weak or forbidden transition, though not one that parity forbids, and can shrink the spread between polarisations.", "The onsets share the error of HSE06's gap. In our tests on 80 compounds of Cu or Ag, HSE06 missed the measured gap by 0.35 eV on average, and was usually too narrow.", "The remaining notes are on the crystal's structure and ground state.", "r²SCAN binds monovalent Cu in halides too weakly against divalent Cu and the metal, by 0.3 to 0.5 eV for each Cu atom in our tests against measurement. So it makes the real CuCl, CuBr and CuI unstable, and halides with less Cu too stable.", "r²SCAN+rVV10 puts Cu's and Ag's filled d levels too high, so such a compound's gap is typically 1 to 2 eV too narrow, and can close."], "caution": "Some of these results are doubtful; see the notes after them.", "values": {"refractive_index_at_long_wavelengths": 2.06, "electronic_permittivity": 4.24, "refractive_index_at_589_nm": 2.15, "refractive_index_at_589_nm_by_polarisation": {"at 5° from a": 2.1, "along b": 2.16, "nearly perpendicular to the ab plane": 2.18}, "birefringence_at_long_wavelengths": 0.06, "birefringence_at_589_nm": 0.08, "abbe_number": 15, "onset_of_direct_absorption_at_1_per_μm_eV": 3.22, "onset_above_band_gap_eV": 0.11, "onset_of_direct_absorption_at_10_per_μm_eV": 3.51, "direct_absorption_at_589_nm_per_μm": 0, "efficiency_of_an_ideal_solar_cell_0.5_μm_thick_by_direct_absorption_percent": 2.7}, "structure": {"cell": {"a": 8.427, "b": 10.915, "c": 5.868, "beta": 134.56}, "sites": [["Cu", "2a", 0, 0, 0], ["Ga", "2b", 0, 0.756, 0.5], ["I", "4c", 0.2461, 0.6256, 1.0069], ["Br", "4c", 0.2306, 0.8783, 0.4954]], "relaxed_in": "r²SCAN+rVV10", "starting_structure": "a calculated one from the Open Quantum Materials Database"}, "ground_state": {"method": "r²SCAN+rVV10", "program": "dft", "energy_above_hull_meV_per_atom": 4, "magnetic_order": "none"}, "notes_on_the_results": {"notes": ["Every transition is moved up by 1.04 eV, which makes the least direct gap 3.12 eV, as in HSE06. That is also its band gap, to within 0.02 eV.", "The transition across r²SCAN+rVV10's least direct gap, at Γ, is weak: its Kane energy 2|p|²/m is 0.37 eV, as a mean over polarisations. The first transition at that point whose mean Kane energy is 1 eV or more lies 0.13 eV higher.", "Some polarisation reaches 1 per μm at 3.17 eV, and at 3.25 eV all of them do, a spread of 0.09 eV. The first polarisation lies at 7° from a and the last at 23° from c, 76° apart.", "Up to 10 eV, the mean ε₂, smoothed by 0.1 eV, has peaks of 2.3 at 3.8 eV, 4.5 at 5.8 eV and 7.2 at 8.5 eV.", "Sunlight (AM1.5G) offers 1.3 mA/cm² above the band gap of 3.11 eV, of which a film 500 nm thick on a mirror, with no reflection at its front, absorbs 1.1. With only the radiative loss of a perfect absorber with that gap, a film's efficiency would be 2.7%.", "Spin–orbit coupling, which is left out, narrows the least direct gap by 0.15 eV, and may move the onsets by as much."]}, "run_times": {"this_property": ["HSE06 single point with band energies (6 atoms, 60 k-points, bands at 7 k-points): 18 s on 16 vCPUs (AMD EPYC).", "r²SCAN+rVV10 single point with independent-particle optics (6 atoms, 96 k-points, 48-point k-mesh for the optics, 74 bands, k·p interpolation between the k-points): 25 s on 4 vCPUs (AMD EPYC).", "r²SCAN+rVV10 single point with independent-particle optics (6 atoms, 96 k-points, 1 k-point for the optics, 13 empty bands): 35 s on 4 vCPUs (AMD EPYC).", "Together these used 8.8 vCPU-minutes."]}}